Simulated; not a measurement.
{"formula": "Ba3PdTe2O9", "space_group": "P-3m1", "property": "band gap", "method": {"name": "HSE06, without phonons or spin–orbit coupling", "program": "dft", "known_error": "In our one test on a magnet of a 4d or 5d metal HSE06's gap was about 2 eV wider than the measured one, and in 44 magnetic insulators of 3d metals it missed by 0.7 eV on average."}, "notes": ["Whether the gap is direct is judged in the zone of the magnetic cell, which is twice as large as the crystal's primitive cell and folds its bands.", "HSE06 with spin–orbit coupling isn't set up here for magnets.", "Spin–orbit coupling, which is left out, may change this gap.", "The remaining notes are on the crystal's structure and ground state.", "Without a U, r²SCAN can turn an insulating oxide or halide with moments into a metal.", "r²SCAN can give a metal moments that are too large, or that the real one lacks, and can choose the wrong order."], "caution": "Some of these results are doubtful; see the notes after them.", "structure": {"cell": {"a": 5.93, "c": 7.288}, "sites": [["Ba", "1a", 0, 0, 0], ["Ba", "2d", "1/3", "2/3", 0.3394], ["Pd", "1b", 0, 0, 0.5], ["Te", "2d", "1/3", "2/3", 0.8271], ["O", "3e", 0.5, 0, 0], ["O", "6i", 0.1752, 0.8248, 0.6796]], "relaxed_in": "r²SCAN", "starting_structure": "a calculated one from the Alexandria database"}, "values": {"band_gap_eV": 0.37, "gap_type": "indirect", "least_direct_gap_eV": 0.65, "band_gap_with_spin_orbit_eV": null}, "ground_state": {"method": "r²SCAN", "program": "dft", "energy_above_hull_meV_per_atom": 94, "band_gap_eV": 0.0, "band_gap_with_spin_orbit_eV": 0.0, "magnetic_order": "antiferromagnetic"}, "notes_on_the_results": {"notes": ["HSE06 can hold up moments and open a false gap in a compound of a 4d or 5d metal that is really a metal, as many ruthenates and molybdates are."]}, "run_times": {"this_property": ["HSE06 single point with band energies, 2 runs (30 atoms, 50 k-points, spin-polarised): 94 s (bands at 4 k-points) and 1.9 min (bands at 7 k-points) on 32 vCPUs (AMD EPYC).", "PBEsol+U single point (30 atoms, 9 k-points, spin-polarised): 12 s on 4 vCPUs (AMD EPYC).", "HSE06 single point (30 atoms, 50 k-points, spin-polarised): 60 s on 16 vCPUs (AMD EPYC).", "Together these used 2.1 vCPU-hours."]}}